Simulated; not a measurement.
{"material": "amorphous SiO₂/largely crystalline HfO₂ with an oxide layer of 50% Ca and 50% Pb", "family": "dipole layers between amorphous silica and largely crystalline hafnia", "design": {"dopant": "Ca", "codopant": "Pb", "share": 50}, "added_cations_1e14_per_cm2": {"Ca": 3.63, "Pb": 3.63}, "method": "Learned potentials made this structure. NEP89 quenched the two films, and PET-MAD relaxed them, and then, with every mass set to 25 u, melted the middle of the stack at 5000 K, held it at 3200 K for 4.5 ps, cooled it to 1400 K in 9 ps and then to 100 K, and relaxed it. r²SCAN at 500 eV (PAW, Γ point, dipole correction) then relaxed it for up to 12 steps, towards 0.12 eV/Å. Atoms tagged 0 stayed where the potentials put them, and those tagged 2 moved as one body. The undoped stacks' and crystalline oxides' values were calculated beforehand in the DFT code, with the same PAW files. A threshold shift is the vacuum step of a blank, which is the same stack with a layer of HfO₂, less this stack's.", "check_against_measurements": "This method missed its check: for six elements, differences between mean shifts were 0.32 V off, where 0.25 was allowed and predicting no change gives 0.44. That supports a large change's direction, and not its size. The other quantities are unchecked. No measured shift was compared for Ca. No measured shift was compared for Pb.", "limits": "There is no silicon channel, gate metal or fixed charge, and the layer was put at the interface by hand. The potentials have no explicit long-range electrostatics. PET-MAD's energies favour large dipoles more than r²SCAN's do, so it probably exaggerates differences between layers. The slab's free faces can set its gap. The melt's height is fixed by an assumed volume for each oxide, which the added thickness mostly repeats.", "note": "This is one small glass. Its step scatters from glass to glass by 0.6 to 1.2 V, depending on the layer, so only the mean of many is a prediction. A state's shares are as the DFT code divides it among the atoms, and another division would give other shares.", "zero_of_the_shifts": "The blank only adds HfO₂ to HfO₂, which should shift nothing, yet its vacuum step lies 0.26 ± 0.05 V from that of the stack with no layer, for an unknown cause. So the zero of these shifts is unsure by about that much, and those from the blank were mostly more negative than the measured ones.", "threshold_shift_of_all_cells_V": {"mean": -0.841, "standard_error": 0.073, "cells": 128, "mean_from_the_stack_with_no_layer": -0.576}, "r2SCAN": {"vacuum_step_hafnia_less_silica_eV": -1.331, "slab_gap_eV": 3.8, "highest_filled_state_shares": {"O": 0.94, "Si": 0.04, "Hf": 0.0, "Pb": 0.0, "Ca": 0.02}, "lowest_empty_state_shares": {"O": 0.39, "Si": 0.01, "Hf": 0.1, "Pb": 0.48, "Ca": 0.01}, "threshold_shift_V": -0.02, "largest_force_left_eV_per_angstrom": 0.115, "dopants": {"Ca": {"effective_coordination_number": 4.71, "oxygen_bond_angstrom": 2.321, "share_of_its_oxygens_on_Si": 0.33, "share_of_its_oxygens_on_Hf": 0.67}, "Pb": {"effective_coordination_number": 3.18, "oxygen_bond_angstrom": 2.333, "share_of_its_oxygens_on_Si": 0.64, "share_of_its_oxygens_on_Hf": 0.57}}, "Si_O_Si_bridges": 43, "oxygens_on_one_Si": 10, "O_O_bonds": 0}, "structure_from_the_learned_potentials": {"cell_angstrom": [10.5, 10.5, 29.0], "elements": "O O O O Si O O Si O Si O Si O O O O O Si Si O O Si Si Si O Si O O O Si O O O Si Si O O O Si O Si O O Si O Si O O Si O O O O O Si O O O O O O Si O Si Si O O O Si O O Si O O Hf O O O O O Hf O Hf Hf O O O Hf Hf O Hf Hf O O Hf Hf O O O O O O O O O Hf O O Hf Hf O O O O O O O Hf O O O Hf Hf Hf O Hf Hf O O O Hf O O O Hf O O O Hf O Hf O Hf O Pb O O Pb O Ca O Ca O O Ca Ca Pb Pb O O", "tags": "1110101011001110101010100111111101010000011100000000000110011100111100011122121222121121222221111111221212212122121121211121112222122112211121221111111111111111", "positions_angstrom": [[4.405, 4.329, 11.101], [7.814, 8.25, 9.676], [9.367, 2.052, 13.084], [5.884, 2.443, 5.498], [9.899, 0.487, 13.061], [0.564, 1.267, 5.413], [7.977, 6.316, 11.991], [8.22, 1.629, 8.298], [8.755, 5.905, 9.347], [3.629, 5.554, 10.396], [4.979, 0.571, 7.264], [3.121, 4.092, 7.681], [7.001, 2.241, 12.005], [0.224, 9.812, 9.234], [0.999, 7.913, 12.559], [8.508, 2.124, 5.259], [9.85, 10.483, 11.493], [9.2, 8.319, 5.875], [1.295, 8.624, 8.942], [8.0, 7.351, 5.269], [5.752, 0.978, 9.86], [5.835, 0.018, 8.517], [8.951, 5.494, 10.882], [1.862, 1.843, 8.775], [3.276, 1.653, 5.629], [4.219, 7.986, 8.983], [8.688, 1.446, 9.829], [3.096, 5.03, 8.989], [2.486, 6.013, 11.442], [1.067, 6.827, 11.401], [8.686, 3.914, 11.116], [0.854, 7.405, 9.891], [7.012, 6.582, 7.546], [8.28, 3.076, 12.438], [3.934, 6.487, 6.168], [2.88, 8.868, 9.389], [9.583, 1.3, 7.495], [5.411, 6.386, 5.474], [4.66, 1.943, 6.448], [0.157, 7.94, 5.226], [6.974, 6.236, 5.945], [9.126, 9.774, 13.764], [3.126, 1.75, 9.738], [7.925, 5.864, 13.6], [1.915, 0.639, 7.684], [9.534, 1.0, 5.892], [1.792, 3.168, 7.813], [2.84, 7.321, 5.309], [8.152, 7.243, 8.507], [7.395, 0.229, 8.11], [2.162, 9.77, 5.423], [4.149, 7.168, 7.61], [7.429, 4.682, 5.627], [3.195, 5.057, 6.393], [1.643, 8.293, 5.806], [6.229, 10.148, 12.087], [4.535, 6.886, 10.148], [9.048, 9.944, 5.624], [7.467, 2.858, 7.54], [10.422, 5.698, 11.507], [2.44, 2.879, 12.554], [6.007, 1.072, 11.47], [4.41, 3.12, 7.537], [1.981, 0.748, 6.038], [3.972, 3.311, 12.283], [0.648, 1.76, 9.858], [5.405, 9.036, 8.866], [0.942, 0.642, 13.523], [7.337, 3.072, 5.932], [9.196, 7.953, 7.478], [1.437, 8.235, 7.403], [10.071, 0.58, 10.011], [4.582, 0.861, 19.274], [7.514, 0.28, 19.027], [2.224, 0.502, 23.346], [0.472, 6.901, 23.77], [7.728, 5.664, 19.1], [2.228, 9.749, 21.762], [3.51, 1.489, 14.887], [5.725, 9.756, 21.758], [9.223, 0.504, 23.344], [5.725, 7.23, 21.959], [0.639, 7.423, 18.329], [5.724, 0.506, 23.343], [1.978, 3.762, 18.022], [3.989, 3.66, 16.536], [5.724, 1.98, 21.953], [5.825, 9.82, 19.586], [7.476, 8.343, 22.242], [7.475, 4.461, 23.715], [5.724, 5.756, 23.347], [0.476, 3.089, 22.244], [3.976, 4.46, 23.719], [0.499, 3.238, 20.072], [5.981, 4.655, 19.608], [0.561, 2.138, 17.937], [0.206, 5.839, 19.629], [4.064, 8.556, 19.99], [9.392, 3.5, 17.827], [3.846, 3.685, 20.019], [0.475, 4.459, 23.715], [9.225, 7.224, 21.949], [5.604, 8.846, 17.803], [7.478, 6.903, 23.769], [7.426, 8.501, 20.157], [7.475, 3.093, 22.241], [2.225, 7.222, 21.956], [2.348, 1.265, 17.971], [3.973, 8.341, 22.246], [9.187, 4.425, 19.618], [7.475, 9.711, 23.717], [0.473, 9.708, 23.713], [7.57, 3.309, 20.171], [2.225, 1.972, 21.954], [3.735, 6.67, 16.092], [2.153, 8.618, 17.824], [3.972, 6.902, 23.774], [3.898, 2.5, 18.357], [9.226, 1.975, 21.954], [1.659, 4.262, 14.939], [5.205, 6.165, 18.611], [1.93, 4.752, 19.776], [3.974, 3.092, 22.244], [2.452, 5.178, 16.524], [2.55, 6.201, 18.567], [5.01, 2.739, 15.131], [2.224, 5.752, 23.348], [5.724, 4.508, 21.76], [3.974, 1.652, 23.77], [3.976, 9.71, 23.719], [1.768, 2.242, 14.464], [7.474, 1.653, 23.768], [9.222, 9.752, 21.759], [0.431, 8.578, 20.09], [3.973, 7.675, 18.097], [9.226, 4.502, 21.758], [0.474, 1.65, 23.773], [6.671, 2.11, 15.717], [9.112, 9.61, 19.569], [0.622, 6.084, 16.732], [9.224, 5.755, 23.341], [4.656, 4.033, 13.595], [0.476, 8.338, 22.241], [2.227, 4.501, 21.763], [2.773, 0.476, 11.474], [9.346, 8.323, 17.983], [0.38, 2.14, 15.953], [7.295, 7.201, 17.445], [6.571, 6.373, 14.279], [7.546, 2.039, 17.728], [5.794, 3.261, 18.266], [9.899, 4.437, 15.612], [10.288, 0.595, 18.863], [9.199, 6.375, 14.446], [2.23, 10.141, 19.522], [7.899, 8.798, 11.752], [4.454, 6.561, 13.891], [0.138, 8.225, 14.593], [4.631, 1.798, 12.099], [8.062, 4.197, 13.633]]}, "structure_after_r2SCAN": {"cell_angstrom": [10.5, 10.5, 29.0], "elements": "O O O O Si O O Si O Si O Si O O O O O Si Si O O Si Si Si O Si O O O Si O O O Si Si O O O Si O Si O O Si O Si O O Si O O O O O Si O O O O O O Si O Si Si O O O Si O O Si O O Hf O O O O O Hf O Hf Hf O O O Hf Hf O Hf Hf O O Hf Hf O O O O O O O O O Hf O O Hf Hf O O O O O O O Hf O O O Hf Hf Hf O Hf Hf O O O Hf O O O Hf O O O Hf O Hf O Hf O Pb O O Pb O Ca O Ca O O Ca Ca Pb Pb O O", "tags": "1110101011001110101010100111111101010000011100000000000110011100111100011122121222121121222221111111221212212122121121211121112222122112211121221111111111111111", "positions_angstrom": [[4.403, 4.334, 11.169], [7.814, 8.235, 9.684], [9.429, 2.012, 13.089], [5.884, 2.443, 5.498], [9.887, 0.413, 13.056], [0.564, 1.267, 5.413], [8.071, 6.256, 11.999], [8.22, 1.629, 8.298], [8.74, 5.878, 9.327], [3.636, 5.539, 10.416], [4.979, 0.571, 7.264], [3.121, 4.092, 7.681], [7.065, 2.052, 12.067], [0.233, 9.779, 9.248], [0.784, 7.801, 12.497], [8.508, 2.124, 5.259], [9.791, 10.444, 11.483], [9.2, 8.319, 5.875], [1.287, 8.583, 8.948], [8.0, 7.351, 5.269], [5.761, 0.975, 9.859], [5.835, 0.018, 8.517], [8.953, 5.404, 10.841], [1.862, 1.843, 8.775], [3.276, 1.653, 5.629], [4.225, 7.966, 8.994], [8.699, 1.442, 9.82], [3.11, 5.001, 9.011], [2.487, 6.036, 11.437], [1.013, 6.733, 11.344], [8.598, 3.842, 11.093], [0.816, 7.335, 9.841], [7.012, 6.582, 7.546], [8.293, 2.988, 12.434], [3.934, 6.487, 6.168], [2.866, 8.81, 9.417], [9.583, 1.3, 7.495], [5.411, 6.386, 5.474], [4.66, 1.943, 6.448], [0.157, 7.94, 5.226], [6.974, 6.236, 5.945], [9.094, 9.723, 13.776], [3.135, 1.774, 9.731], [7.959, 5.777, 13.598], [1.915, 0.639, 7.684], [9.534, 1.0, 5.892], [1.792, 3.168, 7.813], [2.84, 7.321, 5.309], [8.152, 7.243, 8.507], [7.395, 0.229, 8.11], [2.162, 9.77, 5.423], [4.149, 7.168, 7.61], [7.429, 4.682, 5.627], [3.195, 5.057, 6.393], [1.643, 8.293, 5.806], [6.135, 10.032, 12.043], [4.56, 6.856, 10.145], [9.048, 9.944, 5.624], [7.467, 2.858, 7.54], [10.471, 5.5, 11.375], [2.46, 2.795, 12.562], [6.002, 0.985, 11.469], [4.41, 3.12, 7.537], [1.981, 0.748, 6.038], [3.985, 3.265, 12.31], [0.662, 1.712, 9.874], [5.385, 9.043, 8.874], [0.943, 0.511, 13.476], [7.337, 3.072, 5.932], [9.196, 7.953, 7.478], [1.437, 8.235, 7.403], [10.063, 0.547, 10.011], [4.656, 0.608, 19.281], [7.574, 0.046, 19.046], [2.305, 0.264, 23.358], [0.552, 6.663, 23.782], [7.796, 5.441, 19.119], [2.308, 9.511, 21.773], [3.495, 1.249, 14.838], [5.806, 9.518, 21.77], [9.304, 0.266, 23.356], [5.805, 6.991, 21.971], [0.726, 7.198, 18.344], [5.805, 0.268, 23.354], [2.06, 3.543, 18.03], [4.054, 3.382, 16.517], [5.805, 1.741, 21.964], [5.908, 9.574, 19.605], [7.556, 8.105, 22.254], [7.556, 4.223, 23.727], [5.804, 5.518, 23.359], [0.556, 2.851, 22.256], [4.056, 4.222, 23.73], [0.573, 3.008, 20.073], [6.059, 4.408, 19.624], [0.624, 1.926, 17.955], [0.289, 5.61, 19.642], [4.143, 8.307, 20.004], [9.467, 3.313, 17.826], [3.925, 3.431, 20.033], [0.555, 4.221, 23.727], [9.306, 6.986, 21.961], [5.709, 8.583, 17.825], [7.558, 6.665, 23.781], [7.51, 8.264, 20.168], [7.556, 2.855, 22.253], [2.305, 6.984, 21.968], [2.402, 1.051, 18.021], [4.054, 8.103, 22.258], [9.256, 4.212, 19.63], [7.555, 9.473, 23.729], [0.554, 9.47, 23.724], [7.658, 3.077, 20.181], [2.305, 1.734, 21.966], [3.831, 6.425, 16.119], [2.246, 8.387, 17.83], [4.053, 6.664, 23.786], [3.988, 2.255, 18.374], [9.306, 1.737, 21.966], [1.716, 4.088, 14.951], [5.266, 5.899, 18.622], [2.005, 4.514, 19.79], [4.054, 2.854, 22.255], [2.54, 4.937, 16.544], [2.629, 5.974, 18.592], [5.028, 2.464, 15.084], [2.304, 5.514, 23.359], [5.804, 4.269, 21.772], [4.054, 1.414, 23.782], [4.056, 9.472, 23.731], [1.786, 2.075, 14.456], [7.554, 1.415, 23.779], [9.302, 9.514, 21.771], [0.514, 8.364, 20.096], [4.063, 7.429, 18.111], [9.306, 4.264, 21.77], [0.555, 1.412, 23.785], [6.632, 1.793, 15.752], [9.183, 9.38, 19.579], [0.716, 5.876, 16.74], [9.305, 5.517, 23.353], [4.692, 3.909, 13.65], [0.556, 8.1, 22.253], [2.307, 4.263, 21.774], [2.784, 0.456, 11.437], [9.425, 8.085, 17.996], [0.444, 1.954, 15.966], [7.379, 6.972, 17.434], [6.615, 6.356, 14.237], [7.632, 1.795, 17.722], [5.876, 3.024, 18.28], [9.976, 4.293, 15.642], [10.293, 0.394, 18.833], [9.24, 6.22, 14.47], [2.333, 9.898, 19.536], [7.879, 8.732, 11.774], [4.478, 6.404, 13.921], [0.104, 8.117, 14.581], [4.662, 1.768, 12.092], [8.022, 4.107, 13.616]]}, "run_times": ["melt and quench of 2 cells with the learned potential PET-MAD, 64 runs (160 atoms): 2,418 to 5,605 s each on 4 vCPUs (AMD EPYC, Intel Xeon).", "r²SCAN relaxation, 128 runs (160 atoms): 101 to 1,026 s each on 16 vCPUs (AMD EPYC, Intel Xeon).", "HSE06 single point, 4 runs (160 atoms): 413 to 654 s each on 16 vCPUs (AMD EPYC)."]}